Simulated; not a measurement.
{"formula": "EuSe", "space_group": "Fm-3m", "property": "the elastic constants, and the bulk, shear and Young's moduli", "method": {"name": "small strains, starting from the crystal as relaxed in BEEF-vdW", "program": "VASP 6.6.1", "run_in": "BEEF-vdW", "as_run": ["VASP strained the relaxed crystal, in BEEF-vdW."], "in_general": "The cell is strained slightly along each independent direction, its atoms are relaxed, and the elastic constants are read from the stresses, in the ground state's own method and magnetic order. The moduli are Hill's means for a dense polycrystal at 0 K. They say how a perfect crystal gives at first, and nothing of when it yields or breaks. Our DFT code, VASP or ABINIT gives the forces and stresses, and our own scripts fit the constants to them. Outside our DFT code they also relax the atoms, and they correct VASP's stress for its cutoff.", "caveats": ["The ground state's runs didn't search the filling of the open d or f shell, so a state of lower energy, perhaps with a gap, may have been missed."]}, "notes": ["VASP strained the relaxed crystal, in BEEF-vdW."], "structure": {"cell": {"a": 6.218}, "sites": [["Eu", "4a", 0, 0, 0], ["Se", "4b", 0.5, 0.5, 0.5]], "relaxed_in": "BEEF-vdW", "starting_structure": "a measured one from the Crystallography Open Database"}, "values": {"bulk_modulus_in_GPa": 38, "shear_modulus_in_GPa": 29, "Young's_modulus_in_GPa": 70}, "notes_on_the_results": {"notes": ["Elastic constants in GPa (atoms relaxed under strains of about 2%): C₁₁ = 98.2, C₁₂ = 7.3, C₄₄ = 21.7.", "A polycrystal, by Hill's mean: bulk modulus 37.6 GPa, shear modulus 29.3 GPa, Young's modulus 69.8 GPa, Poisson's ratio 0.19."]}, "run_times": {"this_calculation": ["The learned potential PET-OMat, finite-difference Hessian to precondition DFT's relaxation, 3 runs (2 atoms): 2 s each on 4 vCPUs (AMD EPYC), summing to 6 s.", "VASP, BEEF-vdW relaxation in a fixed cell for the elastic constants, 3 runs (2 atoms, 19×19×19 k-mesh, spin-polarised, 1 step): 3.4 to 8.6 min each on 16 vCPUs (Intel Xeon), summing to 17 min.", "Together these used 4.5 vCPU-hours."]}}